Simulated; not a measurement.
{"series": "decomposition of an adsorbed fragment, as the crystal changes (reaction: SiH₂Cl* → SiHCl* + H*; face: (001)-2×1; cover of the other sites: none; site: the two atoms of one dimer; other atom's group: Cl; strain: strained by +1.5% in its plane)", "what_changes": "the crystal", "about": "These values are gathered from the members' own records, and the series may have further members that aren't given here. A pair of members is compared in the methods that have both. The methods disagree on it if two put it in opposite orders, each by more than any stated margin, and it's otherwise too close to tell if one is within that margin. Signs are counted likewise. A percentage is null where the mean size is within the margin. Agreement between methods doesn't show that they're right.", "quantities": [{"quantity": "the reaction energy, in eV", "methods_and_checks": ["Plane-wave PAW DFT on slabs in the DFT code, with no zero-point terms. A learned potential proposed the structures, r²SCAN+rVV10 converged them, and any other method is a single point on those. This sort of step missed our check against measurements. Against a barrier that we estimated from the measured lifetime of SiH₃ on Si(001) and an assumed prefactor, with zero-point terms added and the lowest of our mechanisms, r²SCAN+rVV10 was 0.34 eV too low (36% of its size). On the same structures the error was 0.34 eV (37%) in HSE06-D3(BJ), 0.53 eV (56%) in rev-vdW-DF2, 0.40 eV (43%) in RPBE. RPBE has no dispersion term, so can put a state that dispersion binds, as it does a large adsorbed molecule, far too high. The methods' agreement is therefore also counted without it."], "members": [{"member": "Ge, at the two atoms of one dimer (Ge–SiH₂Cl and Ge–Cl)", "note": "Its own record lists a doubt.", "r²SCAN+rVV10": -0.18, "HSE06-D3(BJ)": -0.1, "rev-vdW-DF2": 0.0, "RPBE": -0.04}, {"member": "Si, at the two atoms of one dimer (Si–SiH₂Cl and Si–Cl)", "note": "Its own record lists a doubt. In one of its states a bare dimer is flat, and the methods disagree on what that costs.", "r²SCAN+rVV10": -0.86, "HSE06-D3(BJ)": -0.76, "rev-vdW-DF2": -0.72, "RPBE": -0.8}], "agreement": {"margin": 0.03, "all methods but RPBE": {"on_each_member's_sign": {"agree": 1, "disagree": 0, "too_close_to_tell": 1}, "on_each_pair's_order": {"agree": 1, "disagree": 0}}, "all methods": {"on_each_member's_sign": {"agree": 1, "disagree": 0, "too_close_to_tell": 1}, "on_each_pair's_order": {"agree": 1, "disagree": 0}}, "HSE06-D3(BJ) against r²SCAN+rVV10": {"on_each_member's_sign": {"agree": 2, "disagree": 0}, "on_each_pair's_order": {"agree": 1, "disagree": 0}, "mean_difference": 0.09, "mean_absolute_difference_as_percent_of_the_mean_size": 17.3, "mean_absolute_difference_in_changes_between_members_as_percent_of_their_mean_size": 2.9}, "rev-vdW-DF2 against r²SCAN+rVV10": {"on_each_member's_sign": {"agree": 1, "disagree": 0, "too_close_to_tell": 1}, "on_each_pair's_order": {"agree": 1, "disagree": 0}, "mean_difference": 0.16, "mean_absolute_difference_as_percent_of_the_mean_size": 30.8, "mean_absolute_difference_in_changes_between_members_as_percent_of_their_mean_size": 5.9}, "RPBE against r²SCAN+rVV10": {"on_each_member's_sign": {"agree": 2, "disagree": 0}, "on_each_pair's_order": {"agree": 1, "disagree": 0}, "mean_difference": 0.1, "mean_absolute_difference_as_percent_of_the_mean_size": 19.2, "mean_absolute_difference_in_changes_between_members_as_percent_of_their_mean_size": 11.8}}}]}